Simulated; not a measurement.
{"formula": "BaC2", "space_group": "I4/mmm", "property": "relaxed structure and formation energy", "method": {"name": "r²SCAN", "program": "dft", "known_error": "On alloys and other crystals with few anions or none in our tests, it missed measured formation enthalpies by 0.05 eV per atom and volumes by 1.5% on average. Its competing phases and elements may have used one too. Put on one zero, their energies agreed within 0.13 meV per atom in nine of ten, but about one magnetic run in fifty ended in another state."}, "notes": ["A learned potential took the relaxation's first steps, and DFT finished it. No distortion of lower symmetry was looked for, except any that an order of spins or orbitals brings, so the crystal may be unstable against one.", "The hull is built from a list of measured and predicted phases of these elements, in the same method. Most of those were relaxed by a learned potential and then loosely by DFT, which in a few left the potential's cell as it was.", "The formation energy is relative to bcc Ba and graphite.", "A real form can lie above another if it is made at high pressure or temperature. DFT can also misrank two forms, as r²SCAN puts rutile above anatase, and hcp Co above bcc.", "The gap in r²SCAN is typically 20 to 30% too narrow, by our tests."], "caution": "Some of these results are doubtful; see the notes after them.", "structure": {"cell": {"a": 4.378, "c": 7.243}, "sites": [["Ba", "2a", 0, 0, 0], ["C", "4e", 0, 0, 0.4134]], "relaxed_in": "r²SCAN", "before_relaxation": {"source": "a calculated one from the Materials Project", "space_group": "I4/mmm", "cell": {"a": 4.407, "c": 7.269}, "sites": [["Ba", "2a", 0, 0, 0], ["C", "4e", 0, 0, 0.413]]}}, "values": {"formation_energy_eV_per_atom": -0.087, "energy_above_hull_meV_per_atom": 51, "cohesive_energy_eV_per_atom": 5.84, "band_gap_eV": 1.94, "gap_is_direct": false, "least_direct_gap_eV": 2.62, "density_g_per_cm3": 3.86, "volume_Å3_per_atom": 23.14, "magnetic_order": "none", "dimensions_of_bonding": 3, "is_polar": false, "nearest_neighbours_Å": {"C–C": 1.25, "Ba–C": 2.99}, "neighbours": {"Ba": "10 C (2 at 2.99 and 8 at 3.16 Å)", "C": "1 C at 1.25 Å and 5 Ba (1 at 2.99 and 4 at 3.16 Å)"}, "lowest_mixture_of_other_formulas": [{"formula": "Ba2C3", "space_group": "C2/m", "share_of_atoms": 0.741, "formation_energy_eV_per_atom": -0.136, "structure_is_from": "our own calculations"}, {"formula": "BaC6", "space_group": "P6_3/mmc", "share_of_atoms": 0.259, "formation_energy_eV_per_atom": -0.142, "structure_is_from": "the Materials Project"}], "energy_above_that_mixture_meV_per_atom": 51}, "measured": ["The measured highest zone-centre phonon that isn't an LO mode is 1832 cm⁻¹ (quoted by Zaleski-Ejgierd et al., arXiv:cond-mat/0701633, 2007).", "Measured: density 3.895 g/cm³ (tetragonal, X-ray).", "Measured: density 3.9 g/cm³ (X-ray density).", "Measured: formation enthalpy -17.7 kcal/mol, or -0.256 eV/atom (298 K).", "Measured: formation enthalpy -74.9 kJ/mol, or -0.259 eV/atom (298.15 K)."], "notes_on_the_results": {"notes": ["In a separate calculation of its elastic constants at 0 K, a strain lowered the structure's energy, so it came out mechanically unstable. These values are for it undistorted.", "Another structure of this formula, one from the Materials Project in space group C2/c, lies 6 meV per atom below the crystal. That structure has a formation energy of −0.093 eV per atom and 23.4 Å³ per atom, and is listed with 6 atoms in its primitive cell. On its own mesh of k-points, that structure's gap is 2.4 eV in r²SCAN. The Materials Project or the COD lists a sample in that space group.", "The relaxed crystal is itself among the listed phases, one from the Materials Project, and the Materials Project or the COD lists a sample in its space group.", "No moments survive from a start with parallel spins.", "The band gap is indirect, from a point near k = (0.3, 0.03, 0.58) to the zone-boundary point k = (0.5, 0.5, 0). The least direct gap lies at the zone-boundary point k = (0.5, 0.5, 0). Here k is in the reciprocal axes of the conventional cell."]}, "run_times": {"relaxation_and_ground_state": ["r²SCAN single point, 2 runs (3 atoms): 4 s (128 k-points, spin-polarised) and 7 s (600 k-points) on 4 vCPUs.", "r²SCAN relaxation (3 atoms, 128 k-points, 4 steps): 5 s on 4 vCPUs (Intel Xeon Platinum 8488C).", "r²SCAN single point with band energies, 2 runs (3 atoms, 128 k-points): 5 s (bands at 90 k-points) and 10 s (bands at 37 k-points) on 4 vCPUs (Intel Xeon).", "Together these used 2.1 vCPU-minutes."]}}